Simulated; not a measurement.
{"formula": "Ag2BeSnSe4", "space_group": "I-4", "property": "point defect", "of": {"defect": "Sb on Sn's site"}, "method": {"name": "HSE06 supercell at one k-point, with the atoms held where r²SCAN+rVV10 left them after a search in PBEsol, and corrected for its size", "program": "VASP 6.6.1, with our DFT code for the band gap and the permittivities, our DFT code for the step to the valence-band top, and pydefect 0.10.1 for the correction", "known_error": "Twenty donors' levels were 0.13 eV from measured ones on average, but the eight deeper than 0.1 eV were 0.3 off and the worst 1.2. Any check of this hybrid's levels against measurement, here or in the notes, used r²SCAN's step from the supercell's highest filled level to the valence-band top. None was repeated with the hybrid's own step, which is used here. That step is calculated in our DFT code, and is taken to be the same in VASP."}, "notes": ["Charges from +1 to −1 were calculated, in a supercell of 48 atoms whose images lie 10.9 Å apart. There, at one mean-value k-point, away from Γ, VASP relaxed eight defect structures with PBEsol, and then, with r²SCAN+rVV10, the best at each charge that the defect held. A relaxation stops, often at its first step in the second functional, once it is predicted to gain under 4 meV more in the first or 8 meV in the second, and that gain is counted. One that runs out of steps may have up to 50 meV left. The size correction (after Kumagai and Oba) uses a static permittivity of 10.9 to 11.1 by axis.", "Only the nearest neighbours are listed, so longer bonds may be left out.", "The remaining notes are on the crystal's structure and ground state.", "r²SCAN+rVV10 puts Cu's and Ag's filled d levels too high, so such a compound's gap is typically 0.6 to 1.1 eV too narrow, and can close."], "caution": "Some of these results are doubtful; see the notes after them.", "structure": {"cell": {"a": 5.965, "c": 10.844}, "sites": [["Ag", "2a", 0, 0, 0], ["Ag", "2c", 0, 0.5, 0.25], ["Be", "2b", 0, 0, 0.5], ["Sn", "2d", 0, 0.5, 0.75], ["Se", "8g", 0.2159, 0.227, 0.6127]], "relaxed_in": "r²SCAN+rVV10", "starting_structure": "a calculated one from the Alexandria database"}, "values": {"host_band_gap_eV": 1.43, "stable_charges": [1, 0, -1], "transition_levels": [{"charges": "+1/0", "above_valence_band_eV": 0.9, "below_conduction_band_eV": 0.53}, {"charges": "0/-1", "above_valence_band_eV": 1.33, "below_conduction_band_eV": 0.1}]}, "ground_state": {"method": "r²SCAN+rVV10", "program": "our DFT code", "energy_above_hull_meV_per_atom": 15, "magnetic_order": "none"}, "notes_on_the_results": {"notes": ["VASP then ran HSE06 on three of the defect's structures and on the perfect cell, with the atoms held. Those are the states that were stable in r²SCAN or might become so, and the hybrid hasn't tested any other charge. The valence-band top is the perfect cell's highest level, moved by HSE06's own step from its k-point to the true top, and the gap of 1.4 eV is HSE06's by our DFT code. These values leave out spin–orbit coupling, which narrows the ground state's gap by 0.04 eV. The step from the perfect cell's highest filled level to the valence-band top is 0.19 eV, by two HSE06 runs in our DFT code on r²SCAN+rVV10's structures: the perfect supercell at its one k-point, and the crystal's own cell on a k-mesh. Having only one k-point shifts that level, usually downwards through the exact exchange, and counting the step from it cancels that error.", "As the Fermi level rises through the gap, the defect's charge goes from +1 to 0, then −1. (+1/0) lies 0.90 eV above the valence-band top and 0.53 eV below the conduction-band bottom. (0/−1) lies 1.33 eV above the valence-band top and 0.10 eV below the conduction-band bottom.", "Counting from the valence-band top, the study from r²SCAN+rVV10's energies, in the same gap, has (+1/0) at 0.82 eV; (0/−1) at 1.26 eV.", "At a charge of +1, it has 4 Se at 2.57 Å, where Sn had 4 Se at 2.56 Å. At a charge of 0, with one unpaired electron and 81% of the atoms' spin on four Se and one Sb, it has 4 Se at 2.65 Å, where Sn had 4 Se at 2.56 Å. At a charge of −1, it has 4 Se at 2.74 to 2.78 Å, where Sn had 4 Se at 2.56 Å.", "The level (0/−1) lies so near the conduction-band bottom that the charge −1 may not be stable."]}, "run_times": {"this_property": ["Our DFT code, r²SCAN single point, 2 runs (8 atoms): 10 s (4×4×4 k-mesh) and 19 s (200 k-points) on 4 vCPUs (AMD EPYC).", "Our DFT code, r²SCAN single point with band energies, 3 runs (8 atoms): from 12 s (5×5×5 k-mesh, bands at 4 k-points) to 32 s (128 k-points, bands at 97 k-points) on 4 vCPUs (AMD EPYC), summing to 59 s.", "Our DFT code, HSE06 single point with band energies (8 atoms, 75 k-points, bands at 2 k-points): 68 s on 16 vCPUs (AMD EPYC).", "Our DFT code, r²SCAN DFPT Γ-point phonons, permittivity and Born charges with their ground state (8 atoms, 128 k-points, 9×9×9 k-mesh for the density and further k-points of its own for the field's response): 1.9 min on 16 vCPUs (AMD EPYC).", "pydefect, finite-size charge corrections, 13 runs: 2 to 3 s each on 4 vCPUs, summing to 30 s.", "Our DFT code, HSE06 single point of the perfect supercell for the step to the valence-band top (48 atoms, 1 k-point): 16 s on 16 vCPUs (Intel Xeon).", "Our DFT code, HSE06 single point with band edges for the step to the valence-band top (8 atoms, 125 k-points): 14 s on 16 vCPUs (Intel Xeon).", "Its runs, timed or not, include those on the perfect crystal, and the semilocal search for the defect's structures."]}}